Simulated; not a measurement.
{"formula": "Mg2HgSe3", "space_group": "Cc", "property": "second-order optical susceptibility", "method": {"name": "r²SCAN perturbation theory to third order, for the electrons at low frequency with the ions held, on the structure from r²SCAN+rVV10", "program": "The DFT code, with our own scripts for the figures over directions", "known_error": "In our tests on 17 crystals with gaps over 1.5 eV in r²SCAN, a main entry was typically 15% from the one measured with infrared light and at worst 3 times it, in NaNO₂, and small entries were far rougher."}, "notes": ["The response has local fields but no excitons, and keeps r²SCAN's own gap, which is about 1.8 eV on its k-mesh, though a mesh can miss the band edges.", "d is half of χ⁽²⁾, in Voigt's notation with x along a, y along b and z normal to both. Symmetry, and Kleinman's at low frequency, gives the entries that aren't listed, and all change sign in the inverted crystal.", "A powder's d is Kurtz and Perry's root mean square over orientations, which ignores phase matching. The largest d is a size, without its sign.", "The tests that give the known error had no compound of Hg.", "The values leave out spin–orbit coupling.", "The remaining notes are on the crystal's structure and ground state.", "The gap in r²SCAN+rVV10 is typically 20 to 30% too narrow, by our tests."], "structure": {"cell": {"a": 7.337, "b": 12.709, "c": 7.361, "beta": 109.6}, "sites": [["Mg", "4a", 0, 0.0821, 0], ["Mg", "4a", 0.0043, 0.2491, 0.5003], ["Hg", "4a", 0.0036, 0.4137, -0.0001], ["Se", "4a", 0.3707, 0.0876, 0.116], ["Se", "4a", 0.3745, 0.2571, 0.6309], ["Se", "4a", 0.3896, 0.4161, 0.1309]], "relaxed_in": "r²SCAN+rVV10", "starting_structure": "a calculated one from the Alexandria database"}, "values": {"powder_d_pm_per_V": 19.8, "largest_d_with_pump_and_harmonic_polarised_alike_pm_per_V": 30.1, "light_polarised_for_that_d": "at θ = 1° from z and φ = 180° from x", "d_pm_per_V": {"d33": -30.1, "d12": -18.7, "d11": 18.1, "d32": 13.4, "d31": 12.5, "d13": 0.95}, "refractive_indices_for_light_polarised": {"along b": 2.351, "at θ = 87° from z and φ = 180° from x": 2.359, "at θ = 3° from z and φ = 0° from x": 2.391}, "miller_ratio_pm_per_V": 0.203}, "ground_state": {"method": "r²SCAN+rVV10", "program": "dft", "energy_above_hull_meV_per_atom": 33, "magnetic_order": "none"}, "notes_on_the_results": {"notes": ["Miller's ratio is the powder's d over the cube of the mean linear susceptibility. The run bounds its own numerical error at 0.01 pm/V in an entry of d."]}, "run_times": {"this_property": ["r²SCAN DFPT Raman tensors and χ⁽²⁾ with their ground state (12 atoms, 3×3×3 k-mesh, 6×6×6 k-mesh for the density and further k-points of its own for the field's response): 15 min on 16 vCPUs (AMD EPYC)."]}}